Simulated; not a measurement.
{"formula": "Ir3PtGa4", "space_group": "P4/mmm", "property": "Mössbauer parameters", "of": {"nucleus": "193Ir"}, "method": {"name": "r²SCAN", "program": "dft", "known_error": "These runs use's own PAW data, which differ from the ground state's."}, "notes": ["Spin–orbit coupling is left out, which can move the gradients at and beside Ir and Pt. In our tests it moved some heavy elements' by next to nothing, and Bi's in Bi₂Se₃ by over half."], "values": {"sites": {"Ir1": {"isomer_shift_mm_per_s": -0.97, "quadrupole_splitting_mm_per_s": 2.59, "Vzz_1e21_V_per_m2": 16.8, "asymmetry": 0, "Vzz_axis": "along c"}, "Ir2": {"isomer_shift_mm_per_s": -0.91, "quadrupole_splitting_mm_per_s": 2.43, "Vzz_1e21_V_per_m2": 15.8, "asymmetry": 0, "Vzz_axis": "along c"}}, "mean_isomer_shift_mm_per_s": -0.93}, "structure": {"cell": {"a": 2.904, "c": 13.415}, "sites": [["Ir", "1a", 0, 0, 0], ["Ir", "2g", 0, 0, 0.245], ["Pt", "1b", 0, 0, 0.5], ["Ga", "2h", 0.5, 0.5, 0.1218], ["Ga", "2h", 0.5, 0.5, 0.3659]], "relaxed_in": "r²SCAN", "starting_structure": "a calculated one from the Alexandria database"}, "ground_state": {"method": "r²SCAN", "program": "dft", "energy_above_hull_meV_per_atom": 49, "magnetic_order": "none"}, "notes_on_the_results": {"notes": ["The parameters are for atoms at rest. Velocities are for the γ ray of 73 keV. The splitting has the sign of eQVzz, for the ground level's tabulated quadrupole moment Q of +751 mb (Stone, IAEA, INDC(NDS)-0833, 2021). A site's number counts its element's sites in the structure's order.", "By Löwdin's projections in the DFT code, Ir1's d orbitals hold 8.16 electrons, and dxy + dx²−y² − (dxz + dyz)/2 − dz² is −0.06, with z along the axis of Vzz; Ir2's d orbitals hold 8.15 electrons, and dxy + dx²−y² − (dxz + dyz)/2 − dz² is −0.09, with z along the axis of Vzz. These counts move charge from anions to cations, so they compare only between sites with like neighbours, and to about 0.03 electron. A positive imbalance makes Vzz more positive, but uneven p orbitals, which aren't counted, often outweigh it.", "The isomer shift is against Ir metal, from the density at the nucleus by a straight line that is fitted to the measured shifts of 7 sites. So few sites make the known error itself unsure, and five of them are complex ions, which we calculated in salts of our own choice."]}, "run_times": {"this_property": ["r²SCAN single point with electric field gradients (8 atoms, 3,528 k-points): 56 s on 4 vCPUs (Intel Xeon).", "r²SCAN single point with electric field gradients on a coarser k-mesh as a check (8 atoms, 1,734 k-points): 51 s on 4 vCPUs (Intel Xeon).", "r²SCAN single point (8 atoms, 864 k-points): 24 s on 4 vCPUs (AMD EPYC).", "Together these used 8.7 vCPU-minutes."]}}